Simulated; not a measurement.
{"formula": "CaZnZr2N4", "space_group": "Cmcm", "property": "spin–orbit splittings at the band edges", "method": {"name": "r²SCAN with spin–orbit coupling", "program": "dft", "known_error": "In our tests on 11 semiconductors with no atom heavier than tellurium, r²SCAN's split-off energies were typically 5% under the measured ones (in Carrier and Wei, arXiv:cond-mat/0403409), while its gaps are usually too narrow, and its spin splittings have had only one test against measurement (Sakano et al., arXiv:1205.3005)."}, "notes": ["The bands, and so the gap, were made self-consistent with spin–orbit coupling, with no atom moved.", "The crystal has an inversion, which with time reversal keeps every level twofold, so no band's spins are split.", "Coordinates of k are in the reciprocal axes of the conventional cell."], "structure": {"cell": {"a": 3.292, "b": 10.957, "c": 11.327}, "sites": [["Ca", "4c", 0, 0.101, 0.25], ["Zn", "4c", 0, 0.8385, 0.25], ["Zr", "8f", 0, 0.3667, 0.0506], ["N", "4a", 0, 0, 0], ["N", "4c", 0, 0.4403, 0.25], ["N", "8f", 0, 0.2608, 0.6059]], "relaxed_in": "r²SCAN", "starting_structure": "a calculated one from the Alexandria database"}, "values": {"r²SCAN_gap_without_the_coupling_eV": 0.87, "r²SCAN_gap_with_the_coupling_eV": 0.86, "valence_top_at": "Γ", "conduction_bottom_at": "zone-boundary point k = (0, 1, 0)", "valence_spin_splitting_meV": 0, "valence_spin_splitting_coefficient_α_eV_Å": 0, "conduction_spin_splitting_meV": 0, "conduction_spin_splitting_coefficient_α_eV_Å": 0}, "ground_state": {"method": "r²SCAN", "program": "dft", "energy_above_hull_meV_per_atom": 47, "magnetic_order": "none"}, "notes_on_the_results": {"notes": ["Without the coupling, neither edge is a threefold level that lies clear of the other bands, so no split-off energy is given.", "The remaining notes are on the crystal's structure and ground state.", "At its size, the gap in r²SCAN is typically 20 to 40% too narrow, by our tests, and can be under half the real one."]}, "run_times": {"this_property": ["r²SCAN+SOC single point with band energies (16 atoms, 80 k-points, with a search for the band edges over many further k-points): 28 s on 16 vCPUs (AMD EPYC)."]}}